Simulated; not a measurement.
{"material": "amorphous Al₄₂Y₃₃Hf₂₅ oxide", "nominal_atomic_percent": {"Al": 16.0, "Hf": 9.52, "O": 61.9, "Y": 12.57}, "how_its_cells_were_made": "The learned potential PET-MAD-S 1.6 cooled 6 melts of about 99 atoms (starting temperature 4100 to 4500 K) at 91 to 98 K/ps, with its pressure corrected to DFT's, to 45% of their starting temperature, and then to 300 K in a few ps. VASP, in r²SCAN+rVV10 without spin, then relaxed each glass's atoms and volume at 0 K. Springs kept the hot anions from pairing. So fast a quench leaves more disorder than a real glass has, and the composition may really crystallise or unmix.", "cell": "Number 4 of 6. One cell's values scatter about the glass's.", "atoms_in_the_cell": {"Al": 16, "Hf": 10, "O": 62, "Y": 12}, "structure": {"method": "A learned potential's quench, last relaxed in r²SCAN+rVV10 by our DFT code.", "cubic_cell_side_angstrom": 10.896, "positions_angstrom": {"Al": [[2.52, 5.95, 7.07], [4.03, 3.44, 6.1], [0.81, 3.27, 3.29], [0.98, 2.31, 5.98], [2.42, 9.6, 1.2], [6.4, 1.74, 5.31], [1.25, 1.7, 9.18], [5.08, 2.94, 9.0], [6.41, 9.89, 5.53], [9.86, 3.05, 8.28], [0.9, 10.59, 3.9], [7.83, 3.62, 10.39], [3.8, 0.59, 7.38], [7.39, 1.42, 7.99], [5.94, 5.71, 9.19], [3.77, 0.15, 10.0]], "Hf": [[6.1, 9.23, 9.21], [3.22, 6.69, 10.31], [3.83, 1.75, 3.64], [0.47, 1.06, 1.01], [8.97, 9.8, 2.22], [7.8, 4.71, 6.31], [8.61, 6.39, 3.54], [0.98, 6.99, 4.85], [3.09, 5.68, 2.45], [8.78, 8.38, 6.77]], "O": [[9.09, 1.62, 7.74], [10.78, 2.91, 4.74], [0.63, 0.58, 5.75], [6.82, 2.63, 9.22], [5.32, 0.31, 4.67], [7.38, 2.87, 0.99], [8.32, 6.68, 5.67], [5.52, 8.45, 4.88], [6.84, 0.45, 6.6], [2.36, 5.18, 0.56], [0.16, 0.55, 9.9], [1.16, 4.95, 2.93], [7.76, 7.75, 2.41], [2.8, 6.97, 3.94], [7.05, 2.9, 6.64], [9.54, 3.41, 9.97], [2.59, 2.7, 5.42], [7.31, 5.28, 10.17], [1.24, 9.05, 4.75], [4.39, 2.32, 7.47], [4.67, 4.52, 9.6], [0.67, 2.67, 7.78], [9.11, 5.26, 1.89], [10.05, 10.81, 3.65], [1.39, 2.69, 10.64], [4.75, 1.56, 1.93], [8.97, 7.8, 8.72], [2.49, 0.66, 8.6], [3.89, 3.97, 2.76], [5.12, 2.89, 4.87], [2.88, 7.62, 6.55], [9.84, 10.01, 7.4], [6.85, 8.16, 10.66], [7.82, 1.67, 4.27], [9.59, 8.82, 0.6], [1.09, 5.47, 6.2], [6.63, 8.75, 7.24], [4.51, 1.79, 10.17], [7.36, 10.88, 9.33], [5.03, 10.03, 10.86], [2.57, 0.25, 3.86], [2.37, 8.36, 10.8], [1.99, 2.22, 2.44], [2.52, 0.28, 0.36], [9.42, 4.52, 7.43], [10.35, 7.2, 3.66], [3.96, 5.1, 6.58], [3.19, 10.34, 6.32], [10.8, 7.75, 6.58], [4.9, 7.21, 9.04], [2.02, 6.08, 8.73], [4.7, 10.52, 8.51], [4.4, 6.65, 1.14], [0.93, 10.19, 2.03], [7.84, 4.6, 4.29], [3.7, 9.16, 2.28], [10.5, 6.11, 10.32], [9.37, 0.47, 0.98], [6.48, 5.63, 7.5], [7.08, 10.3, 2.01], [10.52, 2.75, 2.0], [8.14, 9.56, 5.17]], "Y": [[6.4, 0.93, 0.65], [8.5, 3.08, 2.82], [5.11, 7.17, 6.59], [9.42, 10.08, 9.7], [8.63, 6.92, 0.2], [10.68, 6.21, 8.21], [3.51, 9.23, 4.44], [0.16, 4.55, 0.67], [9.24, 0.58, 5.61], [5.69, 8.55, 1.64], [1.22, 9.64, 6.91], [3.38, 2.96, 0.79]]}}, "density": {"method": "The volume that VASP's r²SCAN+rVV10 gave after the learned potential's quench.", "known_error": "It was 4% from the measured density (root mean square) in 45 oxide glasses and dense films.", "g_per_cm3": 5.49}, "thermal_conductivity": {"method": "Calculated by the harmonic theory of Allen and Feldman, in r²SCAN+rVV10 without spin, by our plane-wave PAW DFT code. That relaxed the cell's atoms again at its volume, to 0.003 eV/Å, and found its force constants by perturbation theory, at 500 eV and Γ. They were interpolated to 4×4×4 wavevectors, with the long-ranged forces of the Born charges. A mode's diffusivity sums its couplings to the others by the heat flux, and we gave that sum's delta function a Gaussian's standard deviation of 1.2 meV, which is four spacings of the lower half of the modes. The modes have Bose–Einstein statistics, and the structure is frozen at every temperature. Anharmonicity, the long free paths of sound waves, any electrons' heat and a film's interfaces are left out.", "known_error": "It usually reads low, and it failed its check on films. For about 55 bulk oxide glasses at room temperature, it gave a median 0.8 of the measured value, and 0.65 to 1.1 for eight in ten. About a quarter of those were measured as diffusivities, which we multiplied by our own heat capacities. For 19 oxide and nitride films the median was 0.8 too, but that range was 0.5 to 1.6, and it predicted the changes between one laboratory's films no better than assuming none. In–Zn and In–Ga–Zn oxides read 0.45 to 0.75, and no oxide of Hf or Zr could be checked. Other temperatures are nearly unchecked, and the cold values can be much lower still, as Si₃N₄'s was at 100 K.", "at_300_k_w_per_m_k": 0.82, "along_x_y_and_z_at_300_k_w_per_m_k": [0.809, 0.806, 0.844], "by_temperature_w_per_m_k": {"100 K": 0.388, "150 K": 0.548, "200 K": 0.668, "250 K": 0.756, "300 K": 0.82, "400 K": 0.901, "500 K": 0.947, "600 K": 0.975}}, "dielectric_response": {"method": "Perturbation theory in r²SCAN+rVV10 by our DFT code, on a shifted 2×2×2 mesh, with the ions' part from the harmonic modes at Γ. One soft mode can dominate that part in a cell.", "known_error": "These weren't themselves checked against measurements. In 356 oxide cells both constants were a median 2% above those of a method in VASP, whose static constant erred by about 25% against measured oxides. That one was 1.6 to 1.8 times too high for five of nine films with much La or Zr, and only 0.4 to 0.6 of the four highest measured constants, those of Nb₂O₅, SrTa₂O₆, LaLuO₃ and a bismuth borate.", "electronic_dielectric_constant": 3.47, "static_dielectric_constant": 13.6, "mean_born_charges_e": {"Al": 2.79, "Hf": 4.47, "O": -2.16, "Y": 3.69}}, "run_times": ["r²SCAN+rVV10 relaxation, perturbation theory with a field and Allen–Feldman sums in our DFT code (100 atoms): 732 s on 16 vCPUs (AMD EPYC)."]}